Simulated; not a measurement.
{"formula": "Ag2CdP2S6", "space_group": "C2/c", "property": "refractive index and optical absorption", "method": {"name": "r²SCAN+rVV10 by independent particles, moved to HSE06's gap, without excitons, local fields, phonons or spin–orbit coupling", "program": "dft", "known_error": "In our tests on 54 crystals with direct gaps over 1.2 eV, it missed the refractive index measured below the gap by 3% on average, while Abbe numbers were about a quarter too high, and absorption near the edge was often only half the measured."}, "notes": ["Local fields would lower the index and the absorption most for light polarised perpendicular to its layers. In our tests on four layered semiconductors, that index less the one within the layers was 0.2 to 0.6 too high, so a large birefringence may be half the real one, and a small one many times too small or of the wrong sign.", "The onsets share the error of HSE06's gap. In our tests on 80 compounds of Cu or Ag, HSE06 missed the measured gap by 0.35 eV on average, and was usually too narrow.", "The remaining notes are on the crystal's structure and ground state.", "r²SCAN+rVV10 puts Cu's and Ag's filled d levels too high, so such a compound's gap is typically 0.6 to 1.1 eV too narrow, and can close."], "values": {"refractive_index_at_long_wavelengths": 2.49, "electronic_permittivity": 6.2, "refractive_index_at_589_nm": 2.63, "refractive_index_at_589_nm_by_polarisation": {"perpendicular to the ab plane": 2.41, "along a": 2.73, "along b": 2.74}, "birefringence_at_long_wavelengths": 0.281, "birefringence_at_589_nm": 0.331, "abbe_number": 14, "onset_of_direct_absorption_at_1_per_μm_eV": 3.46, "onset_above_band_gap_eV": 0.54, "onset_of_direct_absorption_at_10_per_μm_eV": 3.9, "direct_absorption_at_589_nm_per_μm": 0, "efficiency_of_an_ideal_solar_cell_0.5_μm_thick_by_direct_absorption_percent": 2.1}, "structure": {"cell": {"a": 6.409, "b": 11.092, "c": 13.393, "beta": 98.34}, "sites": [["Ag", "8f", 0.0422, 0.0831, 0.3644], ["Cd", "4e", 0, 0.4209, 0.25], ["P", "8f", 0.0309, 0.2492, 0.8357], ["S", "8f", 0.068, 0.4106, 0.6161], ["S", "8f", 0.1373, 0.1108, 0.6152], ["S", "8f", 0.1539, 0.2729, 0.122]], "relaxed_in": "r²SCAN+rVV10", "starting_structure": "a calculated one from the Materials Cloud three-dimensional crystals database, as copied in the data set Massive Atomic Diversity"}, "ground_state": {"method": "r²SCAN+rVV10", "program": "dft", "energy_above_hull_meV_per_atom": 0, "magnetic_order": "none"}, "notes_on_the_results": {"notes": ["Every transition is moved up by 0.66 eV, which makes the least direct gap 2.92 eV, as in HSE06. That is also its band gap.", "The transition across r²SCAN+rVV10's least direct gap, at Γ, is weak: its Kane energy 2|p|²/m is 0.08 eV, as a mean over polarisations. The first transition at that point whose mean Kane energy is 1 eV or more lies 0.57 eV higher.", "Direct absorption that is under 1 per μm, but can still matter in a thick piece, begins at the least direct gap of 2.92 eV.", "Some polarisation reaches 1 per μm at 3.40 eV, and at 3.71 eV all of them do, a spread of 0.32 eV. The first polarisation lies along b and the last perpendicular to the ab plane, 90° apart.", "Up to 10 eV, the mean ε₂, smoothed, has a peak of 11 at 5.2 eV.", "Sunlight (AM1.5G) offers 2.3 mA/cm² above the band gap of 2.92 eV, of which a film 500 nm thick on a mirror, with no reflection at its front, absorbs 0.9. With only the radiative loss of a perfect absorber with that gap, a film's efficiency would be 2.1%."]}, "run_times": {"this_property": ["HSE06 single point with band energies (22 atoms, 24 k-points, bands at 3 k-points): 50 s on 16 vCPUs (AMD EPYC).", "r²SCAN+rVV10 single point with independent-particle optics, 2 runs (22 atoms, 45 k-points): 21 s (1 k-point for the optics, 36 empty bands) and 6.9 min (89 empty bands) on 16 vCPUs (AMD EPYC).", "Together these used 2.1 vCPU-hours."]}}